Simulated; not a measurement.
{"formula": "RbPbF3", "space_group": "Pm-3m", "property": "Seebeck coefficient against doping and temperature", "of": {"carriers": "holes"}, "method": {"name": "Boltzmann equation at a constant relaxation time, on HSE06's bands with spin–orbit coupling, as our own script fitted them to its levels and r²SCAN's", "program": "The DFT code and BoltzTraP2 26.3.1", "known_error": "In our only tests with gaps over 1 eV in r²SCAN, on three oxides and TiCoSb, whose gaps reach 2.2 eV, it fell short of all 14 measured coefficients, typically by a third."}, "notes": ["BoltzTraP2 interpolated the bands from 45 k-points that symmetry leaves distinct, and misses further points near the edges by about 1 meV.", "Each mass is that of one parabolic band with as many holes and the same conductivity or Seebeck coefficient.", "While one sign of carrier conducts, the coefficient depends on how the relaxation time changes with energy, and not on its length. The second set of values has scattering in proportion to the density of states, which in doped crystals missed measurements by more, nearly always falling short, and sometimes had the wrong sign.", "The highest power factor is sought among the dopings of 10¹⁷ to 10²¹ per cm³ that give the coefficient the carriers' own sign, and leave the Fermi level within 0.5 eV of the gap.", "Doping only moves the Fermi level in the static crystal's bands, which is crude at 10²¹ per cm³. Phonon drag and polarons are left out, and whether the crystal can be so doped or so heated isn't calculated.", "The remaining notes are on the crystal's structure and ground state.", "A real form can lie above another if it is made at high pressure or temperature. DFT can also misrank two forms, as r²SCAN puts rutile above anatase, and hcp Co above bcc.", "Without spin–orbit coupling, the gap in r²SCAN of a halide of Tl or Pb is typically about 10% too narrow.", "With spin–orbit coupling a gap in r²SCAN is usually too narrow, so it needn't be nearer the real one than the gap without."], "caution": "Some of these results are doubtful; see the notes after them.", "values": {"net_doping_per_cm3": [1e+18, 1e+19, 1e+20, 1e+21], "seebeck_coefficient_microvolt_per_K": {"300 K": [350, 166, 48, null], "600 K": [442, 249, 93, null], "900 K": [498, 303, 131, null]}, "seebeck_coefficient_with_scattering_by_density_of_states_microvolt_per_K": {"300 K": [301, 124, 25, null], "600 K": [389, 199, 54, null], "900 K": [441, 247, 81, null]}, "conductivity_over_relaxation_time_1e18_per_ohm_m_s": {"300 K": [0.083, 0.81, 7.2, null], "600 K": [0.078, 0.77, 7.0, null], "900 K": [0.074, 0.74, 6.8, null]}, "fermi_level_below_the_valence_band_top_eV": {"300 K": [-0.04, 0.04, 0.22, null], "600 K": [-0.14, -0.01, 0.2, null], "900 K": [-0.26, -0.07, 0.18, null]}, "conductivity_mass_in_electron_masses": {"300 K": [0.34, 0.35, 0.39, null], "600 K": [0.36, 0.36, 0.4, null], "900 K": [0.38, 0.38, 0.41, null]}, "seebeck_mass_in_electron_masses": {"300 K": [0.33, 0.33, 0.35, null], "600 K": [0.34, 0.34, 0.35, null], "900 K": [0.35, 0.35, 0.36, null]}, "highest_power_factor_over_relaxation_time_1e10_W_per_m_K2_s": {"300 K": 2.3, "600 K": 6.4, "900 K": 12}, "doping_at_that_power_factor_per_cm3": {"300 K": 2e+19, "600 K": 5e+19, "900 K": 1e+20}, "seebeck_coefficient_at_that_power_factor_microvolt_per_K": {"300 K": 135, "600 K": 134, "900 K": 133}, "gap_of_these_bands_eV": 2.75}, "structure": {"cell": {"a": 4.797}, "sites": [["Rb", "1a", 0, 0, 0], ["Pb", "1b", 0.5, 0.5, 0.5], ["F", "3c", 0, 0.5, 0.5]], "relaxed_in": "r²SCAN", "starting_structure": "a calculated one from the Materials Project"}, "ground_state": {"method": "r²SCAN", "program": "dft", "energy_above_hull_meV_per_atom": 68, "magnetic_order": "none"}, "notes_on_the_results": {"notes": ["The bands are r²SCAN's, corrected by a fit to HSE06's own levels at 28 k-points. Near the edges the fit misses a point that is left out of it by about 1 meV, on average.", "The bands have a gap of 2.75 eV, against a gap of 2.14 eV in r²SCAN with spin–orbit coupling.", "Within 0.3 eV of their top, the valence bands have maxima at R (one valley). Valleys with a barrier of under 15 meV between them count as one.", "A null Seebeck coefficient at one doping is where the Fermi level would lie over 0.5 eV beyond the gap, which wasn't calculated.", "The remaining notes are on the crystal's structure and ground state.", "The crystal lies 68 meV per atom above another structure of this formula, one built by analogy with a form of CsSnF₃, in space group Pnma."]}, "run_times": {"this_property": ["r²SCAN+SOC single point with band energies, 4 runs (5 atoms, 5×5×5 k-mesh): from 5 s (bands at 8 k-points) to 9 s (bands at 29 k-points) on 4 vCPUs (AMD EPYC), summing to 30 s.", "Gaussian-process model of a hybrid's correction to the bands, 2 runs: 1 s each on 4 vCPUs (AMD EPYC).", "HSE06+SOC single point with band energies (5 atoms, 54 k-points, bands at 20 k-points, light settings): 23 s on 16 vCPUs (AMD EPYC).", "BoltzTraP2, band interpolation and Boltzmann transport (5 atoms, 2 bands, 45 irreducible k-points): 4 s on 4 vCPUs (AMD EPYC).", "BoltzTraP2, band interpolation and search for valleys (5 atoms, 2 bands, 45 irreducible k-points): 3 s on 4 vCPUs (AMD EPYC).", "Together these used 8.7 vCPU-minutes."]}}